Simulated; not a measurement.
{"formula": "Cr5Mn4", "space_group": "I4/mmm", "property": "Bader charges", "method": {"name": "r²SCAN, with Bader's analysis of the density", "program": "our DFT code", "known_error": "In our tests on over 100 crystals, our DFT code's and VASP's mean charges of an element differed by 0.01 e in the median, and by about 0.3 e at most, in perchlorates, where our DFT code's match a calculation with all the electrons."}, "notes": ["Sites are numbered by element in the order of the structure's list, and are given only where an element's atoms differ by 0.05 e or more.", "A Bader charge is not an oxidation state: in a salt it's usually smaller, and in an alloy it also counts how the atoms share the space.", "Our own script averages the atoms' charges, and gives any maximum of the density on a bond between two like atoms of a non-metal or metalloid to those atoms.", "Electrons between the atoms, as in an electride, count as an atom's unless the density has a maximum there.", "The remaining notes are on the crystal's structure and ground state.", "r²SCAN puts the magnetic metals Cr, Fe and Co too low in energy beside many of their compounds, so one that has been made can seem unstable, most of all where that element is among its competing phases.", "r²SCAN can give a metal moments that are too large, or that the real one lacks, and can choose the wrong order.", "r²SCAN's large moments on Cr or Mn made several metals' volumes over 5% too large in our tests."], "values": {"mean_charges_e": {"Cr": 0.05, "Mn": -0.06}, "charges_of_unlike_sites_e": {"Cr1": 0.0, "Cr2": 0.06}, "mean_basin_volumes_Å3": {"Cr": 13.8, "Mn": 14.3}}, "structure": {"cell": {"a": 9.209, "c": 2.983}, "sites": [["Cr", "2a", 0, 0, 0], ["Cr", "8h", 0.3339, 0.3339, 0], ["Mn", "8i", 0.3292, 0, 0]], "relaxed_in": "r²SCAN", "starting_structure": "a calculated one from the Alexandria database"}, "ground_state": {"method": "r²SCAN", "program": "our DFT code", "energy_above_hull_meV_per_atom": 41, "magnetic_order": "antiferromagnetic"}, "run_times": {"this_property": ["Our DFT code, r²SCAN single point with Bader charges (18 atoms, 352 k-points, spin-polarised): 33 s on 16 vCPUs (AMD EPYC)."]}}